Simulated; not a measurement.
{"step": "AlH(N(CH3)3)* → Al(N(CH3)3)* + H*", "face": "Al₃Ti(110)", "about": "Part of a network of reactions for the thermal atomic layer deposition of Al3Ti on itself. The slab was cut from the crystal at rev-vdW-DF2's lattice (a = 3.833, c = 8.610 Å), and is 8.1 Å thick, with its lowest 57% of atoms held and Al outermost. In rev-vdW-DF2 it had the lowest surface energy of 23 endings of 9 low-index faces that aren't polar, each in its smallest cell, at chemical potentials midway between those of the film's equilibria with its two neighbouring solids. In rev-vdW-DF2's tests of this slab with Cl, CO and an adatom, a finer k-mesh than the energies' moved an energy of adsorption by up to 0.03 eV (1.9%), a wider cell (where the site was the same) by 0.007 eV (0.5%), and more held layers by 0.07 eV (4.5%), where the percentages are of those energies' mean size.", "method": "Plane-wave PAW DFT in our DFT code. rev-vdW-DF2 made the structures and vibrations, from starts that learned potentials proposed, and r²SCAN+rVV10, optB88-vdW and RPBE are single points on those structures. optB88-vdW is close kin to rev-vdW-DF2, so their agreement shows little, and RPBE has no dispersion, so it binds large fragments too weakly. A star marks what is adsorbed. Each fragment is alone in its cell on a clean face, where a film that grows is crowded and rough. Energies are electronic, with no zero-point energy unless they say so. The slab is Al66Ti18, with its lowest 48 atoms held, in a cell of 1.40 nm² by 27.5 Å, with a dipole correction. Its k-mesh is 2×2 shifted for structures and 3×3 shifted for energies, which are extrapolated from a Gaussian smearing of 0.2 eV. Each energy had a search for lower electronic states. rev-vdW-DF2's also tested for a magnet, and the other methods have spin only where it found one. Wavenumbers are with the slab held still, so by the reduced mass the stretch of a bond to one of its atoms is too low, by up to about half where that atom is much the lighter. Reactants and products are each at their lowest found, and apart, from runs that aren't among those timed here. Atoms count as bonded within 1.22 times the sum of their covalent radii plus 0.1 Å, and hollows of different stacking aren't told apart.", "search": "The learned potential PET-MAD began 18 scans and 40 guesses with the bonds half made, and refined the lowest, which it also tried at 24 other places. Another learned potential climbed from 32 copies of the lowest tops. DFT tried 4 of the lowest paths, and a lower one may exist. Moves between sites and conformers are taken to be faster than the step. One calculator jumped between all these structures, which is the likely cause of any warning on its trajectory's energy.", "known_errors": ["Against 15 barriers of small molecules on Ru, Rh, Ir and NiAl, derived from measurements (three are those of functionals that match molecular beams, one of them RPBE), the mean absolute error was 0.41 eV (46% of the mean size) in rev-vdW-DF2, 0.50 (55%) in r²SCAN+rVV10, 0.35 (39%) in optB88-vdW and 0.16 (18%) in RPBE. On average rev-vdW-DF2 put the 7 from the gas 0.56 eV (77%) too low, the 5 splittings on the surface 0.29 eV (31%) too low and the 3 recombinations 0.28 eV (22%) too high. In rev-vdW-DF2, 29 differences between them of over 0.2 eV (0.87 on average) were 58% off, and 86% had the right sign. So rev-vdW-DF2 missed our pass mark (0.2 eV and 25%, with differences under 50% off and 85% right in sign). RPBE met it. Trends between faces are barely tested. No measured case had a halogen, a precursor or a large ligand, or was on Mo or a silicide.", "In all 26 whole reactions that were checked against tabulated enthalpies (of metal halides, carbonyls and RuO₄), all four methods put the way from the gaseous precursor to the film too far uphill, by a mean 1.6 to 1.9 eV a molecule (47% to 57% of the mean size). Their spread doesn't show this error, and how it's shared among the steps is unknown.", "A random 162 steps were searched again on PET-MAD alone, about three times as hard and from another seed. In rev-vdW-DF2 its top was over 0.1 eV lower (about 14% of a typical barrier) in 24, and that much higher in 11. Only 10 of the lower ones were converged saddles that lead to the products, and those were at most 0.5 eV lower.", "As a test of the program alone, VASP made r²SCAN+rVV10 single points on the same structures for 1099 steps of smaller fragments without spin. Its barriers differed from our DFT code's by a mean 0.004 eV (0.6% of their mean size), and by at most 0.03."], "outcome": "The top is a saddle that was converged on DFT's forces, with a negative curvature along its mode. DFT relaxations from its two sides gave the structures before and after it. Those could stop at 0.05 eV/Å, so either may be a shelf and no true minimum.", "top_above_the_reactants_eV": {"rev-vdW-DF2": 0.51, "r²SCAN+rVV10": 0.58, "optB88-vdW": 0.49, "RPBE": 0.5, "range": "0.09 eV, 17% of their mean size (0.09 eV without RPBE)"}, "reaction_energy_eV": {"rev-vdW-DF2": 0.15, "r²SCAN+rVV10": 0.1, "optB88-vdW": 0.19, "RPBE": 0.11, "range": "0.09 eV, 65% of their mean size (0.09 eV without RPBE)", "signs": "agree"}, "rates": {"about": "By transition-state theory, at kT/h over the highest in free energy of the top and the two sides, with no tunnelling, diffusion or count of equivalent paths. Where two fragments meet, a constant is per site, and is to be multiplied by both coverages. The adsorbate's atoms vibrate harmonically on a rigid slab, with imaginary modes and those under 50 cm⁻¹ raised to that, which understates the entropy of what is loosely bound.", "°C": [200, 300, 400], "forward": {"rev-vdW-DF2_zero_point_change_to_the_top_eV": -0.02, "rev-vdW-DF2_prefactor_over_the_top_at_300_°C_per_s": "4.5e+12", "log10_rate_constant_per_s": {"rev-vdW-DF2": [7.4, 8.3, 9.0], "r²SCAN+rVV10": [6.6, 7.7, 8.5], "optB88-vdW": [7.6, 8.5, 9.1], "RPBE": [7.5, 8.4, 9.1], "range": [1.0, 0.8, 0.6], "range_without_RPBE": [1.0, 0.8, 0.6]}}, "backward": {"rev-vdW-DF2_zero_point_change_to_the_top_eV": -0.02, "rev-vdW-DF2_prefactor_over_the_top_at_300_°C_per_s": "3.1e+12", "log10_rate_constant_per_s": {"rev-vdW-DF2": [8.8, 9.5, 9.9], "r²SCAN+rVV10": [7.5, 8.4, 9.0], "optB88-vdW": [9.4, 10.0, 10.4], "RPBE": [8.5, 9.2, 9.7], "range": [1.9, 1.6, 1.4], "range_without_RPBE": [1.9, 1.6, 1.4]}}}, "in_rev-vdW-DF2": {"apart": {"AlH(N(CH3)3)*": "Al to 3 Al and 1 Ti; H to 1 Al", "Al(N(CH3)3)*": "Al to 5 Al", "H*": "H to 2 Al and 1 Ti"}, "along_the_path": {"before": {"eV_against_the_top_on_the_structures_mesh": -0.5, "parting_Al1–H15_Å": 1.74, "bonded": "Al to 3 Al and 1 Ti; H to 1 Al"}, "top": {"eV_against_the_top_on_the_structures_mesh": 0.0, "parting_Al1–H15_Å": 3.4, "bonded": "Al to 3 Al and 1 Ti; H to 1 Al"}, "after": {"eV_against_the_top_on_the_structures_mesh": -0.11, "parting_Al1–H15_Å": 4.42, "bonded": "Al to 5 Al; H to 1 Al"}}, "at_the_top": {"bonds_to_the_slab_Å": {"Al1–Al(s)": [2.57, 2.58, 2.79], "Al1–Ti(s)": [2.63], "H15–Al(s)": [1.64]}, "own_bonds_Å": {"Al1–N6": 2.06, "C2–N6": 1.49, "N6–C7": 1.49, "N6–C11": 1.49}, "bader_charge_e": -0.83, "bader_charges_e": {"Al1": -0.04, "C2": 0.27, "N6": -1.16, "C7": 0.26, "C11": 0.27}, "work_function_eV": {"clean": 4.3, "with_it": 3.12}, "d_band_centre_of_the_bonded_atoms_when_clean_eV": 1.23, "largest_move_of_a_slab_atom_Å": 0.27, "wavenumbers_cm-1": "32 45 54 73 123 176 206 249 265 292 305 355 366 405 411 490 507 790 969 976 1037 1080 1083 1215 1223 1226 1389 1390 1420 1429 1430 1432 1449 1451 1462 1616 2922 2925 2929 3003 3007 3008 3031 3033 3035", "structure_Å": "Al1 0.00 0.00 1.07; C2 -1.56 -0.51 3.50; H3 -1.56 -1.56 3.17; H4 -2.39 0.01 3.01; H5 -1.68 -0.46 4.59; N6 -0.28 0.12 3.10; C7 -0.27 1.55 3.55; H8 0.67 2.02 3.23; H9 -1.11 2.08 3.09; H10 -0.36 1.58 4.65; C11 0.86 -0.59 3.73; H12 1.80 -0.11 3.43; H13 0.87 -1.64 3.40; H14 0.76 -0.55 4.83; H15 2.50 2.14 1.90; Ti(s) 1.20 -0.02 -1.28; Al(s) -1.54 -0.04 -1.26; Al(s) -0.17 -2.35 0.01; Al(s) -0.18 2.30 -0.08; Al(s) 2.60 2.17 0.27"}}, "doubts": ["Some of these results are doubtful; see the notes after them."], "notes_on_the_results": {"doubts": ["On a rigid slab the saddle has no imaginary mode, so its lowest one is left out of the rates."]}, "run_times": ["a search for a fragment's poses with the learned potential PET-MAD (99 atoms): 569 s on 16 vCPUs (AMD EPYC).", "a search for a step's saddles with the learned potential PET-MAD (99 atoms): 1,561 s on 16 vCPUs (AMD EPYC).", "rev-vdW-DF2 search for a saddle and its ends in our DFT code, with the learned potential PET-MAD choosing the steps, 2 runs (99 atoms): 370 to 592 s each on 16 vCPUs (AMD EPYC).", "rev-vdW-DF2 relaxation of a slab in our DFT code (84 atoms): 22 s on 16 vCPUs (AMD EPYC).", "rev-vdW-DF2 single point on a slab in our DFT code, with a search for lower electronic states, 3 runs (84 to 99 atoms): 15 to 220 s each on 16 vCPUs (AMD EPYC).", "r²SCAN+rVV10 single point on a slab in our DFT code, with a search for lower electronic states, 2 runs (84 to 99 atoms): 85 to 206 s each on 16 vCPUs (AMD EPYC, Intel Xeon).", "optB88-vdW single point on a slab in our DFT code, with a search for lower electronic states, 2 runs (84 to 99 atoms): 29 to 49 s each on 16 vCPUs (AMD EPYC).", "RPBE single point on a slab in our DFT code, with a search for lower electronic states, 2 runs (84 to 99 atoms): 21 to 99 s each on 16 vCPUs (AMD EPYC, Intel Xeon).", "searches for saddles and their ends with a learned potential, and not DFT (99 atoms): 19 s on one shared H100.", "rev-vdW-DF2 force constants of an adsorbate by finite differences in our DFT code, 3 runs (99 atoms): 389 to 918 s each on 16 vCPUs (AMD EPYC, Intel Xeon)."]}